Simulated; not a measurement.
{"formula": "NaAg2AsS4", "space_group": "I-42m", "property": "effective masses", "method": {"name": "r²SCAN without spin–orbit coupling or phonons, as the bare bands' conductivity masses, averaged over each edge's carriers at 300 K", "program": "The DFT code and BoltzTraP2 26.3.1", "known_error": "In our tests against HSE06 with spin–orbit coupling, r²SCAN's mean masses were 8% off for the electrons of 12 semiconductors and 13% off for the holes of nine, which were mostly too light."}, "notes": ["A carrier's mass is the harmonic mean over directions.", "The distance to the next band is the least at one k-point, among the states within 0.1 eV of the edge.", "Coordinates of k are in the reciprocal axes of the conventional cell.", "The remaining notes are on the crystal's structure and ground state.", "r²SCAN puts Cu's and Ag's filled d levels too high, so such a compound's gap is typically 0.6 to 1.1 eV too narrow, and can close."], "structure": {"cell": {"a": 6.193, "c": 9.845}, "sites": [["Na", "2a", 0, 0, 0], ["Ag", "4d", 0, 0.5, 0.25], ["As", "2b", 0, 0, 0.5], ["S", "8i", 0.2064, 0.2064, 0.375]], "relaxed_in": "r²SCAN", "starting_structure": "a calculated one from the Alexandria database"}, "values": {"electron_mass_mₑ": 0.3, "electron_masses_by_direction_mₑ": {"in the ab plane": 0.32, "along c": 0.26}, "electron_density_of_states_mass_mₑ": 0.28, "effective_density_of_conduction_states_at_300_K_per_cm3": 3.7e+18, "conduction_bottom_at": "Γ", "distance_to_the_next_conduction_band_eV": 1.68, "hole_mass_mₑ": 0.94, "hole_masses_by_direction_mₑ": {"in the ab plane": 1.2, "along c": 0.68}, "hole_density_of_states_mass_mₑ": 1.5, "effective_density_of_valence_states_at_300_K_per_cm3": 4.6e+19, "valence_top_at": "zone-boundary point k = (0.5, 0.5, 0)", "distance_to_the_next_valence_band_eV": 0.22}, "ground_state": {"method": "r²SCAN", "program": "dft", "energy_above_hull_meV_per_atom": 6, "magnetic_order": "none"}, "run_times": {"this_property": ["r²SCAN single point with band energies, 2 runs (8 atoms, 75 k-points): 9 s (bands at 29 k-points) and 10 s (bands at 40 k-points) on 4 vCPUs (AMD EPYC).", "r²SCAN single point with band energies, 4 runs (8 atoms, 75 k-points): from 7 s (bands at 320 k-points) to 9 s (bands at 252 k-points) on 16 vCPUs (AMD EPYC), summing to 33 s.", "BoltzTraP2, band interpolation and Boltzmann transport (8 atoms, 4 bands, 522 irreducible k-points): 16 s on 4 vCPUs (Intel Xeon).", "Together these used 11 vCPU-minutes."]}}